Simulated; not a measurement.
{"formula": "CrFeB", "space_group": "Pnma", "property": "Bader charges", "method": {"name": "r²SCAN, with Bader's analysis of the density", "program": "our DFT code", "known_error": "In our tests on over 100 crystals, our DFT code's and VASP's mean charges of an element differed by 0.01 e in the median, and by about 0.3 e at most, in perchlorates, where our DFT code's match a calculation with all the electrons."}, "notes": ["A Bader charge is not an oxidation state: in a salt it's usually smaller, and in an alloy it also counts how the atoms share the space.", "Our own script averages the atoms' charges, and gives any maximum of the density on a bond between two like atoms of a non-metal or metalloid to those atoms.", "Electrons between the atoms, as in an electride, count as an atom's unless the density has a maximum there.", "The remaining notes are on the crystal's structure and ground state.", "r²SCAN puts the magnetic metals Cr, Fe and Co too low in energy beside many of their compounds, so one that has been made can seem unstable, most of all where that element is among its competing phases.", "r²SCAN can give a metal moments that are too large, or that the real one lacks, and can choose the wrong order."], "structure": {"cell": {"a": 5.586, "b": 2.944, "c": 6.778}, "sites": [["Cr", "4c", 0.026, 0.25, 0.1723], ["Fe", "4c", 0.1488, 0.25, 0.5574], ["B", "4c", 0.2632, 0.25, 0.8584]], "relaxed_in": "r²SCAN", "starting_structure": "a guess, made by putting other elements into another crystal's structure, and relaxing or resizing it with learned potentials"}, "values": {"mean_charges_e": {"Cr": 0.85, "Fe": 0.09, "B": -0.94}, "mean_basin_volumes_Å3": {"Cr": 9.2, "Fe": 9.8, "B": 8.9}}, "ground_state": {"method": "r²SCAN", "program": "our DFT code", "energy_above_hull_meV_per_atom": 125, "magnetic_order": "ferromagnetic"}, "notes_on_the_results": {"notes": ["The remaining notes are on the crystal's structure and ground state.", "Another structure of this formula, one from OQMD in space group Ima2, lies 10 meV per atom below the crystal."]}, "run_times": {"this_property": ["Our DFT code, r²SCAN single point with Bader charges (12 atoms, 840 k-points, spin-polarised): 34 s on 16 vCPUs (AMD EPYC)."]}}